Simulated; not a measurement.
{"formula": "Mg3MnNi2", "space_group": "Fd-3m", "property": "Bader charges", "method": {"name": "r²SCAN, with Bader's analysis of the density", "program": "our DFT code", "known_error": "In our tests on over 100 crystals, our DFT code's and VASP's mean charges of an element differed by 0.01 e in the median, and by about 0.3 e at most, in perchlorates, where our DFT code's match a calculation with all the electrons."}, "notes": ["A Bader charge is not an oxidation state: in a salt it's usually smaller, and in an alloy it also counts how the atoms share the space.", "Our own script averages the atoms' charges, and gives any maximum of the density on a bond between two like atoms of a non-metal or metalloid to those atoms.", "Electrons between the atoms, as in an electride, count as an atom's unless the density has a maximum there.", "The remaining notes are on the crystal's structure and ground state.", "r²SCAN can give a metal moments that are too large, or that the real one lacks, and can choose the wrong order."], "caution": "The crystal's structure or ground state is in some doubt; see the notes after the results.", "values": {"mean_charges_e": {"Mg": 1.41, "Mn": -0.1, "Ni": -2.06}, "mean_basin_volumes_Å3": {"Mg": 7.8, "Mn": 15.8, "Ni": 27.5}}, "structure": {"origin_choice": 2, "cell": {"a": 11.458}, "sites": [["Mg", "48f", 0.4255, 0.125, 0.125], ["Mn", "16c", 0, 0, 0], ["Ni", "32e", 0.2048, 0.2048, 0.2048]], "relaxed_in": "r²SCAN", "starting_structure": "a calculated one from the Materials Project"}, "ground_state": {"method": "r²SCAN", "program": "our DFT code", "energy_above_hull_meV_per_atom": 0, "magnetic_order": "ferromagnetic", "kind_of_order_is_decided_in_this_method": false}, "notes_on_the_results": {"notes": ["The remaining notes are on the crystal's structure and ground state.", "The magnetic order is undecided, since the lowest states are too close to rank with confidence."]}, "run_times": {"this_property": ["Our DFT code, r²SCAN single point with Bader charges (24 atoms, 6×6×6 k-mesh, spin-polarised): 38 s on 16 vCPUs (AMD EPYC)."]}}